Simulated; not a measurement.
{"formula": "SrCuScTe3", "space_group": "Cmcm", "property": "spin–orbit splittings at the band edges", "method": {"name": "r²SCAN with spin–orbit coupling", "program": "dft", "known_error": "In our tests on 11 semiconductors with no atom heavier than tellurium, r²SCAN's split-off energies were typically 5% under the measured ones (in Carrier and Wei, arXiv:cond-mat/0403409), while its gaps are usually too narrow, and its spin splittings have had only one test against measurement (Sakano et al., arXiv:1205.3005)."}, "notes": ["The bands, and so the gap, were made self-consistent with spin–orbit coupling, with no atom moved.", "The crystal has an inversion, which with time reversal keeps every level twofold, so no band's spins are split.", "Coordinates of k are in the reciprocal axes of the conventional cell.", "The remaining notes are on the crystal's structure and ground state.", "r²SCAN+rVV10 puts Cu's and Ag's filled d levels too high, so such a compound's gap is typically 0.6 to 1.1 eV too narrow, and can close.", "With spin–orbit coupling a gap in r²SCAN+rVV10 is usually too narrow, so it needn't be nearer the real one than the gap without."], "caution": "Some of these results are doubtful; see the notes after them.", "values": {"r²SCAN_gap_without_the_coupling_eV": 0.48, "r²SCAN_gap_with_the_coupling_eV": 0.29, "valence_top_at": "Γ", "conduction_bottom_at": "zone-boundary point k = (0, 1, 0)", "valence_spin_splitting_meV": 0, "valence_spin_splitting_coefficient_α_eV_Å": 0, "conduction_spin_splitting_meV": 0, "conduction_spin_splitting_coefficient_α_eV_Å": 0}, "structure": {"cell": {"a": 4.238, "b": 14.263, "c": 10.916}, "sites": [["Sr", "4c", 0, 0.244, 0.25], ["Cu", "4c", 0, 0.5314, 0.25], ["Sc", "4a", 0, 0, 0], ["Te", "4c", 0, 0.924, 0.25], ["Te", "8f", 0, 0.363, 0.5559]], "relaxed_in": "r²SCAN+rVV10", "starting_structure": "a calculated one, made by putting other elements into a structure from the Materials Project or the Crystallography Open Database and relaxing it with the learned potential PET-OMat"}, "ground_state": {"method": "r²SCAN+rVV10", "program": "dft", "energy_above_hull_meV_per_atom": 0, "magnetic_order": "none"}, "notes_on_the_results": {"notes": ["Without the coupling, the valence edge at Γ has three levels within 318 meV. With it, the second pair of levels there lies 180 meV lower than the first, and the third 776 meV lower. The closest fit to one threefold level has a split-off energy of 641 meV. That doesn't count as a value, since levels so far apart may be unrelated, and fit by chance.", "Without the coupling, the conduction edge isn't a threefold level that lies clear of the other bands, so it gets no split-off energy."]}, "run_times": {"this_property": ["r²SCAN single point, 2 runs (12 atoms): 8 s (48 k-points) and 8 s (108 k-points) on 4 vCPUs.", "r²SCAN single point with band energies (12 atoms, 80 k-points, bands at 99 k-points): 62 s on 4 vCPUs (Intel Xeon Platinum 8259CL).", "r²SCAN single point with band energies (12 atoms, 80 k-points, bands at 8 k-points): 5 s on 16 vCPUs (AMD EPYC).", "r²SCAN+SOC single point with band energies (12 atoms, 81 k-points, with a search for the band edges over many further k-points): 18 s on 16 vCPUs (AMD EPYC).", "Together these used 11 vCPU-minutes."]}}